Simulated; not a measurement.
{"subject": "Diffusion of Ti in place of Ni, with one Ni vacancy, along the Σ7 (321)[-111] symmetric tilt boundary of NiAl (CsCl type)", "series": ["Vacancies, alone or with a guest, diffusing along the Σ7 (321)[-111] symmetric tilt boundary of NiAl (CsCl type), in which the moving element changes", "Diffusion of Ti in place of Ni, with one Ni vacancy, along grain boundaries of NiAl (CsCl type), in which the boundary changes"], "method": "Plane-wave PAW r²SCAN, at a cutoff of 480 eV, with no spin–orbit coupling, zero-point energy, tunnelling or entropy. The periodic cell has 204 sites and one defect, 9.1 Å from its images. Its size is fixed, as are the atoms at its second boundary, 13.2 Å away. The perfect crystal's cell has 128 sites, and meshes that are about as dense. A learned potential proposed the defect's forms and the hops between them, some of several atoms at once, within about 4.5 Å of the boundary. An optimiser of ours then relaxed on r²SCAN's forces the forms that might be lowest, and the forms and saddles of the lowest routes, aiming at 0.03 eV/Å, on 4 k-points and with a Gaussian smearing of 0.25 eV. Those runs had no spin. It passed by those of the host's hops that the potential, corrected by the case's DFT results, put about 0.3 eV or more under their route's top. For some lesser hop it found only a path that stays under the route's top, and no saddle. Hops in which atoms pass from site to site in a ring round the cell, or that take an antisite about half its width from the rest of the defect, were left out. Each relaxed hop was traced from end to end, in steps that move no atom by more than about 1 Å, so a short one may have no points but its ends and its top. No frequencies were calculated. Each energy is a single point on 24 k-points, with a search for lower electronic states, extrapolated from a smearing of 0.15 eV. There the program solves a few k-points and interpolates to the rest, and the search's trials take a coarser mesh. The other methods are such single points on r²SCAN's deciding structures, on 24 k-points, scaled to their own volume of NiAl: PBEsol (360 eV, lengths × 0.9993) and RPBE (360 eV, lengths × 1.0186). Lengths, charges and moments are r²SCAN's. A route is a chain of hops that carries Ti on without end, at least partly along the named direction, and its migration barrier is its highest point over that defect's lowest form. A guest and its vacancy or extra atom travel together, within about half the cell's width, so routes on which they part are left out. Of the host's atoms only Ni was sent from site to site, so forms and routes with antisites weren't sought, though any that turned up count. They could raise or lower the barrier. Each migration barrier counts from the lowest state in its own cell, so where the boundary binds the mover it can have a higher one than the crystal and still carry more.", "known_errors": "In random cases without a gap, a second search, twice as hard and on another potential, changed the easiest direction's value by 0.03 eV on average (2% of the mean value), and by over 0.1 eV in 4 of 32, and the other direction's by 0.02 eV on average (1% of the mean value), and by over 0.1 eV in 3 of 32. In tests, mostly of metals' grain boundaries, a new search in a cell of about twice the area changed the easiest direction's value by 0.15 eV on average (8% of the mean value), and by over 0.1 eV in 7 of 12, and the other direction's by 0.13 eV on average (6% of the mean value), and by over 0.1 eV in 3 of 11. One ordered boundary or interface at 0 K isn't a real one, which is more disordered and has many routes. ", "lab_check": "Too few measurements could be compared to pass or fail our migration barriers in conducting compounds. The mean error of r²SCAN was 1.56 eV for 3 loosely measured activation energies of guests in films of TiN (205% of their size, with all of ours too high). Such measurements disagree widely, and a film may have open gaps between its grains.", "clean_boundary": {"method": "r²SCAN", "crystal": "CsCl type", "sigma": 7, "disorientation_deg": 38.21, "energy_J_m2": 1.101, "excess_volume_A": 0.23, "work_of_separation_J_m2": 3.0, "roomiest_hole_radius_A": 1.91, "roomiest_hole_radius_in_the_bulk_A": 1.6, "repeat_in_coincidence_cells": 1, "found_by": "A search of 787 trials on interatomic potentials, ranked by the learned PET-MAD, varied the grains' slide, the boundary's number of atoms and its repeat, at the crystal's composition. r²SCAN relaxed the lowest candidates, and this is the lowest of those that ended soundly, or the simplest that ties with it."}, "doubts": ["Some of these results are doubtful; see the notes after them."], "in_the_perfect_crystal": [{"defect": "Ti in place of Ni, with one Ni vacancy", "searched": {"PET-MAD": {"starts": 20, "forms": 4, "paths": 14}, "r²SCAN": {"forms": 2, "paths": 2}}, "forms": [{"form": "A", "Ti": {"neighbours_A": {"Al": [2.6, 2.6, 2.61, 2.61, 2.61, 2.61, 2.62, 2.62], "Ni": [2.79, 2.79, 2.8, 2.81, 2.84, 2.85]}, "next_atom_beyond_those_A": 4.03, "Voronoi_volume_A3": 13.0, "from_the_nearest_Ni_site_A": 0.03, "Bader_charge_e": 0.93, "moment_muB": 0.74}, "emptiest_Ni_site_before_it_was_emptied": {"neighbours_A": {"Al": [2.48, 2.48, 2.48, 2.48, 2.48, 2.48, 2.48, 2.48], "Ni": [2.86, 2.86, 2.86, 2.86, 2.86, 2.86]}, "next_atom_beyond_those_A": 4.05, "Voronoi_volume_A3": 11.7}, "nearest_atom_to_that_site_now_A": 2.34, "Ti_to_that_A": 4.02, "over_the_lowest_form_eV": {"r²SCAN": 0.0}}, {"form": "B", "Ti": {"neighbours_A": {"Al": [2.58, 2.58, 2.58, 2.58, 2.62, 2.63, 2.63, 2.63], "Ni": [2.72, 2.78, 2.78, 2.79, 2.79]}, "next_atom_beyond_those_A": 4.0, "Voronoi_volume_A3": 13.0, "from_the_nearest_Ni_site_A": 0.12, "Bader_charge_e": 0.84, "moment_muB": 0.58}, "emptiest_Ni_site_before_it_was_emptied": {"neighbours_A": {"Al": [2.48, 2.48, 2.48, 2.48, 2.48, 2.48, 2.48, 2.48], "Ni": [2.86, 2.86, 2.86, 2.86, 2.86, 2.86]}, "next_atom_beyond_those_A": 4.05, "Voronoi_volume_A3": 11.7}, "nearest_atom_to_that_site_now_A": 2.42, "Ti_to_that_A": 2.99, "over_the_lowest_form_eV": {"r²SCAN": 0.55}}], "main_hops": [{"hop": 1, "between_forms": ["B", "B"], "atoms_that_move_A": [["Ti", 3.11]], "Ti_at_the_top": {"neighbours_A": {"Al": [2.44, 2.44, 2.44, 2.44]}, "next_atom_beyond_those_A": 3.17, "Voronoi_volume_A3": 16.7}, "top_over_its_two_ends_eV": {"r²SCAN": [1.26, 1.26]}, "top_over_the_lowest_form_eV": {"r²SCAN": 1.81}}, {"hop": 2, "between_forms": ["A", "B"], "atoms_that_move_A": [["Ni", 2.97]], "Ni_at_the_top": {"neighbours_A": {"Al": [2.18, 2.21, 2.33, 2.37]}, "next_atom_beyond_those_A": 2.84, "Voronoi_volume_A3": 15.3, "moment_muB": 0.06}, "top_over_its_two_ends_eV": {"r²SCAN": [2.87, 2.32]}, "top_over_the_lowest_form_eV": {"r²SCAN": 2.87}}], "lowest_route_in_any_direction": {"hops_in_a_repeat": 5, "repeat_A": 2.86, "highest_hop": 2, "migration_barrier_eV": {"r²SCAN": 2.87, "PBEsol": 2.73, "RPBE": 2.47}}}], "at_the_boundary": [{"defect": "Ti in place of Ni, with one Ni vacancy", "searched": {"PET-MAD": {"starts": 292, "forms": 342, "paths": 1299}, "r²SCAN": {"forms": 42, "paths": 18, "further_tops_looked_at": 7}}, "forms": [{"form": "A", "Ti": {"height_A": 1.51, "neighbours_A": {"Ni": [2.49, 2.69, 2.78, 3.14, 3.18, 3.22, 3.28], "Al": [2.61, 2.63, 2.67, 2.71, 2.77, 2.79, 2.84, 3.0]}, "next_atom_beyond_those_A": 3.68, "Voronoi_volume_A3": 14.7, "from_the_nearest_Ni_site_A": 0.19, "Bader_charge_e": 1.06, "moment_muB": 0.33}, "emptiest_Ni_site_before_it_was_emptied": {"height_A": 2.83, "neighbours_A": {"Al": [2.4, 2.42, 2.47, 2.48, 2.48, 2.49, 2.5, 2.54], "Ni": [2.76, 2.78, 2.8, 2.87, 2.99]}, "next_atom_beyond_those_A": 3.21, "Voronoi_volume_A3": 11.7}, "nearest_atom_to_that_site_now_A": 2.07, "Ti_to_that_A": 4.09, "over_the_lowest_form_eV": {"r²SCAN": 0.0}}, {"form": "B", "Ti": {"height_A": 1.49, "neighbours_A": {"Al": [2.54, 2.56, 2.62, 2.72, 2.73, 2.83, 2.84, 2.99], "Ni": [2.58, 2.67, 2.8, 3.09, 3.2, 3.26, 3.26]}, "next_atom_beyond_those_A": 3.7, "Voronoi_volume_A3": 14.5, "from_the_nearest_Ni_site_A": 0.14, "Bader_charge_e": 1.02, "moment_muB": 0.42}, "emptiest_Ni_site_before_it_was_emptied": {"height_A": 3.64, "neighbours_A": {"Al": [2.37, 2.41, 2.42, 2.46, 2.48, 2.54, 2.6, 2.63], "Ni": [2.65, 2.74, 2.78, 2.82, 2.99]}, "next_atom_beyond_those_A": 3.47, "Voronoi_volume_A3": 11.7}, "nearest_atom_to_that_site_now_A": 2.26, "Ti_to_that_A": 4.07, "over_the_lowest_form_eV": {"r²SCAN": 0.01}}, {"form": "C", "Ti": {"height_A": 0.82, "neighbours_A": {"Al": [2.57, 2.58, 2.61, 2.68, 2.79, 2.83, 2.85, 2.91, 3.16], "Ni": [2.66, 2.9, 2.92, 2.96]}, "next_atom_beyond_those_A": 3.3, "Voronoi_volume_A3": 15.0, "from_the_nearest_Ni_site_A": 0.46, "moment_muB": 0.72}, "emptiest_Ni_site_before_it_was_emptied": {"height_A": 1.37, "neighbours_A": {"Al": [2.38, 2.39, 2.44, 2.59, 2.61, 2.61, 2.86], "Ni": [2.66, 2.71, 2.83]}, "next_atom_beyond_those_A": 3.1, "Voronoi_volume_A3": 13.3}, "nearest_atom_to_that_site_now_A": 2.1, "Ti_to_that_A": 2.92, "over_the_lowest_form_eV": {"r²SCAN": 0.4}}, {"form": "D", "Ti": {"height_A": 1.54, "neighbours_A": {"Al": [2.57, 2.62, 2.63, 2.7, 2.76, 2.82, 2.84, 2.97], "Ni": [2.57, 2.59, 2.9, 3.12, 3.12, 3.32]}, "next_atom_beyond_those_A": 3.71, "Voronoi_volume_A3": 14.8, "from_the_nearest_Ni_site_A": 0.17}, "emptiest_Ni_site_before_it_was_emptied": {"height_A": 1.19, "neighbours_A": {"Al": [2.47, 2.48, 2.49, 2.51, 2.51, 2.53, 2.54, 3.14], "Ni": [2.75, 2.89, 2.9, 2.93, 2.94, 3.11]}, "next_atom_beyond_those_A": 3.75, "Voronoi_volume_A3": 13.0}, "nearest_atom_to_that_site_now_A": 2.35, "Ti_to_that_A": 3.27, "over_the_lowest_form_eV": {"r²SCAN": 0.49}}, {"form": "E", "Ti": {"height_A": 1.59, "neighbours_A": {"Ni": [2.38, 2.55, 2.88], "Al": [2.62, 2.68, 2.72, 2.75, 2.8, 2.81, 2.87]}, "next_atom_beyond_those_A": 3.13, "Voronoi_volume_A3": 14.9, "from_the_nearest_Ni_site_A": 0.55, "Bader_charge_e": 1.07}, "emptiest_Ni_site_before_it_was_emptied": {"height_A": 0.62, "neighbours_A": {"Al": [2.34, 2.4, 2.43, 2.47, 2.49, 2.49, 2.55], "Ni": [2.64, 2.73, 2.77, 2.83, 2.94, 2.94]}, "next_atom_beyond_those_A": 3.88, "Voronoi_volume_A3": 11.9}, "nearest_atom_to_that_site_now_A": 2.12, "Ti_to_that_A": 2.76, "over_the_lowest_form_eV": {"r²SCAN": 0.86}}, {"form": "F", "Ti": {"height_A": 0.49, "neighbours_A": {"Ni": [2.41, 2.49, 2.7, 2.78, 3.08], "Al": [2.49, 2.57, 2.6, 2.62, 2.64, 2.65, 2.73]}, "next_atom_beyond_those_A": 3.77, "Voronoi_volume_A3": 13.0, "from_the_nearest_Ni_site_A": 0.29}, "emptiest_Ni_site_before_it_was_emptied": {"height_A": 2.07, "neighbours_A": {"Al": [2.41, 2.44, 2.47, 2.48, 2.49, 2.53, 2.57], "Ni": [2.56, 2.73, 2.75, 2.81, 2.84, 3.01]}, "next_atom_beyond_those_A": 3.45, "Voronoi_volume_A3": 11.9}, "nearest_atom_to_that_site_now_A": 2.31, "Ti_to_that_A": 3.0, "over_the_lowest_form_eV": {"r²SCAN": 1.61}}], "main_hops": [{"hop": 1, "between_forms": ["one that isn't listed", "one that isn't listed"], "atoms_that_move_A": [["Ni", 4.1]], "Ni_at_the_top": {"height_A": 0.35, "neighbours_A": {"Al": [2.17, 2.23, 2.4, 2.53], "Ni": [2.23, 2.58], "Ti": [2.42]}, "next_atom_beyond_those_A": 2.81, "Voronoi_volume_A3": 12.3, "Bader_charge_e": -2.07}, "top_over_the_lowest_form_eV": {"r²SCAN": 2.2}}, {"hop": 2, "between_forms": ["C", "D"], "atoms_that_move_A": [["Ti", 3.07], ["Ni", 0.85]], "Ti_at_the_top": {"height_A": 0.34, "neighbours_A": {"Al": [2.43, 2.56, 2.58, 2.63, 2.83], "Ni": [2.54, 2.98, 3.1]}, "next_atom_beyond_those_A": 3.41, "Voronoi_volume_A3": 17.6, "moment_muB": 1.03}, "top_over_its_two_ends_eV": {"r²SCAN": [1.83, 1.74]}, "top_over_the_lowest_form_eV": {"r²SCAN": 2.22}}, {"hop": 3, "between_forms": ["one that isn't listed", "one that isn't listed"], "atoms_that_move_A": [["Ni", 2.8]], "Ni_at_the_top": {"height_A": 0.71, "neighbours_A": {"Al": [2.23, 2.3, 2.35, 2.46], "Ti": [2.45], "Ni": [2.64]}, "next_atom_beyond_those_A": 2.89, "Voronoi_volume_A3": 13.7}, "top_over_the_lowest_form_eV": {"r²SCAN": 2.26}}, {"hop": 4, "between_forms": ["one that isn't listed", "one that isn't listed"], "atoms_that_move_A": [["Ni", 2.6], ["Ti", 1.77]], "Ti_at_the_top": {"height_A": 0.24, "neighbours_A": {"Ni": [2.22, 2.48, 2.94], "Al": [2.61, 2.66, 2.69, 2.73, 2.75, 2.78, 2.8]}, "next_atom_beyond_those_A": 2.97, "Voronoi_volume_A3": 13.9}, "top_over_the_lowest_form_eV": {"r²SCAN": 2.27}}, {"hop": 5, "between_forms": ["E", "F"], "atoms_that_move_A": [["Ti", 3.03], ["Al", 0.83]], "Ti_at_the_top": {"height_A": 0.95, "neighbours_A": {"Al": [2.48, 2.51, 2.52, 2.6, 2.71, 3.05], "Ni": [2.59, 2.92, 3.1]}, "next_atom_beyond_those_A": 3.15, "Voronoi_volume_A3": 16.1}, "top_over_its_two_ends_eV": {"r²SCAN": [1.44, 0.69]}, "top_over_the_lowest_form_eV": {"r²SCAN": 2.3}}], "lowest_route_along_[-111]": {"hops_in_a_repeat": 20, "repeat_A": {"[-111]": 4.96, "[1-45]": 0.0}, "highest_hop": 2, "migration_barrier_eV": {"r²SCAN": 2.22, "PBEsol": 2.23, "RPBE": 2.04}}, "lowest_route_along_[1-45]": {"hops_in_a_repeat": 26, "repeat_A": {"[-111]": 3.31, "[1-45]": 6.19}, "highest_hop": 5, "migration_barrier_eV": {"r²SCAN": 2.3, "PBEsol": 2.25, "RPBE": 2.05}}}], "result": {"in the perfect crystal": {"migration_barrier_eV": {"r²SCAN": 2.87, "PBEsol": 2.73, "RPBE": 2.47}}, "along [-111]": {"migration_barrier_eV": {"r²SCAN": 2.22, "PBEsol": 2.23, "RPBE": 2.04}}, "along [1-45]": {"migration_barrier_eV": {"r²SCAN": 2.3, "PBEsol": 2.25, "RPBE": 2.05}}, "segregation_energy_eV_negative_if_bound": {"r²SCAN": -1.19, "PBEsol": -1.11, "RPBE": -0.99}, "easiest_top_over_the_lowest_state_in_the_perfect_crystal_eV": {"r²SCAN": 1.04, "PBEsol": 1.11, "RPBE": 1.04}, "easiest_direction_less_the_perfect_crystal_eV": {"r²SCAN": -0.65, "PBEsol": -0.51, "RPBE": -0.43}, "agreement": "The methods agree on the sign. In r²SCAN, PBEsol and RPBE the migration barrier is lower along the boundary. They span 0.22 eV, or 34% of the largest.", "with_the_segregation_energy_counted": {"about": "That difference plus the segregation energy is the change in the activation energy of the flux that this defect carries, while it's dilute and in equilibrium with the perfect crystal. A strongly bound one soon fills its sites, and then gains less. Another defect may carry more.", "easiest_direction_less_the_perfect_crystal_eV": {"r²SCAN": -1.83, "PBEsol": -1.62, "RPBE": -1.43}, "agreement": "The methods agree on the sign. In r²SCAN, PBEsol and RPBE that flux has a lower activation energy along the boundary. They span 0.40 eV, or 22% of the largest."}, "log10_rates": {"about": "The common logarithm of (kT/h) exp(−E/kT), per second, with that migration barrier as E. The prefactor is assumed, and entropies and correlation are left out, so it may be off by a few powers of ten. It's for a defect that is already there.", "at_100_C": {"easiest direction": {"r²SCAN": -17.1, "PBEsol": -17.2, "RPBE": -14.7, "spread": 2.5}, "perfect crystal": {"r²SCAN": -25.9, "PBEsol": -24.0, "RPBE": -20.5, "spread": 5.4}}, "at_400_C": {"easiest direction": {"r²SCAN": -3.5, "PBEsol": -3.5, "RPBE": -2.1, "spread": 1.4}, "perfect crystal": {"r²SCAN": -8.3, "PBEsol": -7.3, "RPBE": -5.3, "spread": 3.0}}}}, "structures": {"of": "Ti in place of Ni, with one Ni vacancy, at the boundary, relaxed in r²SCAN", "cell_A": [[8.267, -6.1864, 0.0], [6.6136, 6.1864, 0.0], [0.0, 0.0, 26.4882]], "boundary_at_z_A": 13.24, "symbols": "Al Al Al Al Al Al Al Al Al Al Al Al Al Al Al Ni Ni Ni Ni Ni Ni Ni Ni Ni Ni Ni Ni Ni Ni Ni Al Al Al Al Al Al Al Al Al Al Al Al Al Al Al Al Al Al Al Al Al Al Al Al Al Al Al Al Al Al Al Al Al Al Al Al Al Al Al Al Al Al Al Al Al Al Al Al Al Al Al Al Al Al Al Al Al Al Al Al Al Al Al Al Al Al Al Al Al Al Al Al Al Al Al Al Al Al Al Al Al Al Al Al Al Al Al Ni Ni Ni Ni Ni Ni Ni Ni Ni Ni Ni Ni Ni Ni Ni Ni Ni Ni Ni Ni Ni Ni Ni Ni Ni Ni Ni Ni Ni Ni Ni Ni Ni Ni Ni Ni Ni Ni Ni Ni Ni Ni Ni Ni Ni Ni Ni Ni Ni Ni Ni Ni Ni Ni Ni Ni Ni Ni Ni Ni Ni Ni Ni Ni Ni Ni Ni Ni Ni Ni Ni Ni Ni Ni Ni Ni Ni Ni Ni Ni Ni Ni Ni Ni Ni Ti", "lowest_form_A": [[4.07, 5.17, 0.62], [4.09, 1.24, 1.09], [2.44, 1.02, 24.66], [2.53, 4.99, 24.97], [0.86, 2.94, 26.01], [9.03, 5.17, 0.62], [9.05, 1.24, 1.09], [7.4, 1.02, 24.66], [7.49, 4.99, 24.97], [5.82, 2.94, 26.01], [13.99, 5.17, 0.62], [14.01, 1.24, 1.09], [12.36, 1.02, 24.66], [12.45, 4.99, 24.97], [10.78, 2.94, 26.01], [1.58, 5.12, 0.62], [1.61, 1.28, 1.19], [5.0, 4.94, 24.97], [4.84, 0.95, 25.12], [3.29, 2.98, 26.04], [6.54, 5.12, 0.62], [6.57, 1.28, 1.19], [9.96, 4.94, 24.97], [9.8, 0.95, 25.12], [8.25, 2.98, 26.04], [11.5, 5.12, 0.62], [11.53, 1.28, 1.19], [14.92, 4.94, 24.97], [14.76, 0.95, 25.12], [13.21, 2.98, 26.04], [5.65, 3.44, 2.13], [2.42, 5.68, 2.79], [2.37, 1.68, 3.55], [4.04, 3.9, 4.31], [5.7, 6.1, 5.09], [0.73, 2.12, 5.84], [2.41, 4.35, 6.65], [2.38, 0.36, 7.34], [4.05, 2.56, 8.13], [5.72, 4.8, 8.9], [0.7, 0.74, 9.64], [2.45, 3.01, 10.39], [4.42, 5.16, 11.4], [4.08, 1.22, 11.76], [5.75, 3.24, 12.78], [2.54, 1.02, 13.89], [2.51, 4.92, 14.45], [0.96, 2.74, 15.42], [4.2, 0.5, 16.05], [4.24, 4.52, 16.82], [2.58, 2.3, 17.59], [0.91, 0.08, 18.36], [5.87, 4.07, 19.13], [4.2, 1.85, 19.89], [4.24, 5.84, 20.6], [2.56, 3.63, 21.4], [0.87, 1.39, 22.23], [5.91, 5.46, 22.88], [4.17, 3.06, 23.73], [10.61, 3.44, 2.14], [7.38, 5.69, 2.79], [7.33, 1.67, 3.56], [9.0, 3.9, 4.32], [10.66, 6.1, 5.08], [5.7, 2.12, 5.87], [7.36, 4.33, 6.61], [7.33, 0.36, 7.37], [9.02, 2.59, 8.21], [10.68, 4.72, 8.99], [5.66, 0.74, 9.59], [7.34, 3.26, 10.5], [9.1, 5.15, 11.34], [9.05, 1.56, 11.6], [10.71, 3.34, 12.7], [7.53, 1.03, 13.81], [7.48, 4.95, 14.47], [5.94, 2.74, 15.4], [9.16, 0.5, 16.02], [9.2, 4.51, 16.83], [7.54, 2.28, 17.58], [5.88, 0.08, 18.33], [10.84, 4.07, 19.11], [9.16, 1.84, 19.88], [9.21, 5.83, 20.6], [7.52, 3.62, 21.4], [5.83, 1.39, 22.22], [10.88, 5.45, 22.87], [9.13, 3.06, 23.73], [15.57, 3.44, 2.14], [12.34, 5.69, 2.8], [12.29, 1.67, 3.56], [13.96, 3.9, 4.32], [15.62, 6.11, 5.09], [10.65, 2.12, 5.84], [12.34, 4.35, 6.63], [12.29, 0.34, 7.34], [13.99, 2.58, 8.15], [15.68, 4.79, 8.96], [10.63, 0.83, 9.56], [12.32, 3.05, 10.42], [14.01, 5.2, 11.45], [14.02, 1.24, 11.74], [15.6, 3.18, 12.83], [12.45, 1.0, 13.86], [12.42, 4.96, 14.33], [10.88, 2.74, 15.35], [14.11, 0.5, 16.07], [14.16, 4.51, 16.78], [12.5, 2.3, 17.56], [10.83, 0.08, 18.35], [15.8, 4.08, 19.12], [14.12, 1.86, 19.9], [14.17, 5.83, 20.59], [12.48, 3.63, 21.39], [10.79, 1.4, 22.22], [15.83, 5.46, 22.88], [14.09, 3.06, 23.73], [3.12, 3.4, 2.06], [4.92, 5.72, 2.77], [4.84, 1.68, 3.53], [1.58, 3.9, 4.36], [3.22, 6.1, 5.06], [3.22, 2.14, 5.85], [4.87, 4.32, 6.59], [4.83, 0.34, 7.38], [1.56, 2.58, 8.14], [3.29, 4.78, 9.01], [3.15, 0.71, 9.62], [4.91, 3.0, 10.37], [1.62, 1.26, 11.75], [3.26, 3.31, 12.74], [5.04, 1.07, 13.88], [5.0, 4.9, 14.45], [3.5, 2.78, 15.33], [1.71, 0.48, 16.07], [1.77, 4.51, 16.82], [5.05, 2.3, 17.62], [3.39, 0.09, 18.33], [3.39, 4.06, 19.12], [1.72, 1.87, 19.88], [1.78, 5.84, 20.66], [5.04, 3.59, 21.44], [3.31, 1.42, 22.17], [3.49, 5.41, 22.85], [1.69, 3.16, 23.66], [8.09, 3.4, 2.07], [9.87, 5.72, 2.77], [9.8, 1.67, 3.52], [6.53, 3.89, 4.35], [8.19, 6.1, 5.06], [8.18, 2.13, 5.87], [9.86, 4.31, 6.62], [9.78, 0.38, 7.37], [6.57, 2.61, 8.22], [8.22, 4.8, 8.84], [8.11, 0.73, 9.64], [6.54, 1.29, 11.69], [6.79, 5.31, 12.12], [8.29, 3.32, 12.86], [9.97, 1.04, 13.77], [9.96, 4.9, 14.51], [8.45, 2.76, 15.34], [6.68, 0.48, 16.0], [6.73, 4.51, 16.83], [10.01, 2.29, 17.6], [8.35, 0.08, 18.31], [8.35, 4.06, 19.12], [6.67, 1.86, 19.86], [6.74, 5.85, 20.66], [10.0, 3.58, 21.43], [8.27, 1.42, 22.16], [8.45, 5.4, 22.84], [6.65, 3.16, 23.66], [13.04, 3.41, 2.07], [14.84, 5.72, 2.78], [14.75, 1.68, 3.53], [11.49, 3.9, 4.36], [13.15, 6.11, 5.08], [13.14, 2.13, 5.87], [14.83, 4.34, 6.63], [14.78, 0.35, 7.39], [11.52, 2.6, 8.1], [13.19, 4.77, 8.95], [13.05, 0.8, 9.6], [14.87, 3.08, 10.46], [11.53, 1.19, 11.73], [11.62, 5.22, 11.41], [13.14, 3.24, 12.75], [14.95, 1.05, 13.91], [14.91, 4.92, 14.37], [13.41, 2.78, 15.28], [11.62, 0.49, 16.04], [11.69, 4.5, 16.77], [14.96, 2.3, 17.63], [13.31, 0.09, 18.34], [13.31, 4.06, 19.1], [11.64, 1.87, 19.85], [11.7, 5.84, 20.64], [14.97, 3.59, 21.45], [13.23, 1.43, 22.17], [13.41, 5.4, 22.84], [11.61, 3.16, 23.66], [1.82, 5.34, 11.73]], "top_of_the_easiest_route_A": [[4.07, 5.17, 0.62], [4.09, 1.24, 1.09], [2.44, 1.02, 24.66], [2.53, 4.99, 24.97], [0.86, 2.94, 26.01], [9.03, 5.17, 0.62], [9.05, 1.24, 1.09], [7.4, 1.02, 24.66], [7.49, 4.99, 24.97], [5.82, 2.94, 26.01], [13.99, 5.17, 0.62], [14.01, 1.24, 1.09], [12.36, 1.02, 24.66], [12.45, 4.99, 24.97], [10.78, 2.94, 26.01], [1.58, 5.12, 0.62], [1.61, 1.28, 1.19], [5.0, 4.94, 24.97], [4.84, 0.95, 25.12], [3.29, 2.98, 26.04], [6.54, 5.12, 0.62], [6.57, 1.28, 1.19], [9.96, 4.94, 24.97], [9.8, 0.95, 25.12], [8.25, 2.98, 26.04], [11.5, 5.12, 0.62], [11.53, 1.28, 1.19], [14.92, 4.94, 24.97], [14.76, 0.95, 25.12], [13.21, 2.98, 26.04], [5.64, 3.44, 2.13], [2.41, 5.68, 2.79], [2.35, 1.66, 3.54], [4.01, 3.89, 4.3], [5.68, 6.1, 5.08], [0.7, 2.11, 5.84], [2.36, 4.33, 6.58], [2.33, 0.35, 7.34], [4.0, 2.54, 8.13], [5.68, 4.76, 8.94], [0.66, 0.73, 9.61], [2.35, 3.09, 10.45], [3.88, 5.18, 11.1], [3.99, 1.09, 11.75], [5.69, 2.76, 12.75], [2.55, 1.06, 13.9], [2.68, 4.96, 14.39], [1.04, 2.79, 15.42], [4.25, 0.52, 16.12], [4.3, 4.53, 16.8], [2.64, 2.33, 17.61], [0.96, 0.1, 18.39], [5.91, 4.08, 19.16], [4.24, 1.87, 19.9], [4.28, 5.85, 20.61], [2.59, 3.64, 21.41], [0.88, 1.4, 22.23], [5.92, 5.47, 22.89], [4.18, 3.06, 23.74], [10.6, 3.44, 2.13], [7.37, 5.68, 2.8], [7.31, 1.67, 3.56], [8.97, 3.89, 4.32], [10.63, 6.09, 5.08], [5.66, 2.1, 5.85], [7.33, 4.32, 6.62], [7.28, 0.34, 7.35], [8.96, 2.56, 8.16], [10.65, 4.78, 8.96], [5.59, 0.75, 9.57], [7.3, 3.07, 10.5], [8.87, 5.16, 11.4], [9.01, 1.25, 11.75], [10.63, 3.32, 12.78], [7.53, 0.98, 13.88], [7.68, 4.98, 14.62], [5.99, 2.81, 15.34], [9.2, 0.51, 16.07], [9.26, 4.52, 16.88], [7.59, 2.29, 17.59], [5.92, 0.1, 18.36], [10.88, 4.08, 19.14], [9.2, 1.85, 19.91], [9.23, 5.85, 20.62], [7.54, 3.63, 21.42], [5.84, 1.4, 22.23], [10.89, 5.47, 22.88], [9.14, 3.06, 23.74], [15.55, 3.44, 2.12], [12.33, 5.68, 2.79], [12.27, 1.67, 3.54], [13.93, 3.89, 4.3], [15.6, 6.1, 5.08], [10.62, 2.11, 5.84], [12.29, 4.33, 6.64], [12.25, 0.36, 7.32], [13.92, 2.56, 8.11], [15.62, 4.79, 8.92], [10.57, 0.76, 9.64], [12.3, 3.03, 10.43], [14.14, 5.1, 11.41], [13.96, 1.28, 11.71], [15.66, 3.25, 12.78], [12.49, 1.13, 13.93], [12.51, 4.9, 14.4], [10.93, 2.78, 15.41], [14.17, 0.48, 16.04], [14.23, 4.54, 16.83], [12.56, 2.31, 17.59], [10.88, 0.09, 18.38], [15.84, 4.08, 19.12], [14.16, 1.86, 19.9], [14.2, 5.84, 20.61], [12.5, 3.64, 21.4], [10.8, 1.4, 22.23], [15.85, 5.46, 22.89], [14.1, 3.06, 23.74], [3.11, 3.4, 2.06], [4.9, 5.72, 2.77], [4.82, 1.67, 3.52], [1.55, 3.88, 4.33], [3.2, 6.1, 5.05], [3.18, 2.11, 5.84], [4.85, 4.31, 6.6], [4.78, 0.34, 7.36], [1.52, 2.6, 8.15], [3.23, 4.75, 8.8], [3.07, 0.76, 9.62], [4.84, 3.0, 10.44], [1.54, 1.24, 11.74], [1.72, 5.31, 12.14], [3.36, 3.27, 12.71], [5.02, 0.88, 13.92], [3.56, 2.77, 15.34], [1.78, 0.55, 16.13], [1.86, 4.55, 16.79], [5.11, 2.34, 17.6], [3.45, 0.11, 18.37], [3.44, 4.08, 19.13], [1.75, 1.88, 19.89], [1.81, 5.85, 20.67], [5.07, 3.6, 21.46], [3.32, 1.44, 22.18], [3.5, 5.42, 22.85], [1.7, 3.16, 23.67], [8.07, 3.4, 2.07], [9.86, 5.71, 2.77], [9.78, 1.67, 3.52], [6.5, 3.88, 4.36], [8.16, 6.1, 5.07], [8.15, 2.11, 5.86], [9.81, 4.31, 6.62], [9.75, 0.35, 7.4], [6.48, 2.58, 8.18], [8.19, 4.74, 8.89], [8.06, 0.77, 9.6], [9.8, 3.09, 10.45], [6.55, 1.01, 11.66], [8.09, 3.3, 12.86], [10.02, 1.08, 13.91], [10.07, 4.96, 14.57], [8.51, 2.76, 15.35], [6.71, 0.5, 16.05], [6.79, 4.51, 16.89], [10.06, 2.3, 17.64], [8.4, 0.09, 18.35], [8.4, 4.06, 19.15], [6.71, 1.88, 19.88], [6.77, 5.86, 20.68], [10.02, 3.6, 21.45], [8.28, 1.43, 22.18], [8.46, 5.42, 22.86], [6.66, 3.16, 23.67], [13.03, 3.4, 2.06], [14.83, 5.71, 2.77], [14.74, 1.67, 3.52], [11.46, 3.89, 4.36], [13.12, 6.09, 5.07], [13.1, 2.12, 5.84], [14.76, 4.32, 6.58], [14.72, 0.34, 7.39], [11.44, 2.58, 8.15], [13.17, 4.76, 8.97], [13.02, 0.77, 9.56], [14.8, 3.0, 10.36], [11.51, 1.23, 11.79], [11.6, 5.13, 11.4], [13.16, 3.28, 12.75], [14.98, 1.15, 13.9], [15.0, 4.91, 14.47], [13.48, 2.81, 15.35], [11.66, 0.53, 16.09], [11.76, 4.53, 16.83], [15.02, 2.3, 17.62], [13.36, 0.09, 18.32], [13.36, 4.07, 19.12], [11.67, 1.88, 19.87], [11.72, 5.86, 20.65], [14.99, 3.6, 21.45], [13.24, 1.44, 22.16], [13.42, 5.41, 22.85], [11.62, 3.16, 23.66], [5.79, 5.19, 12.91]]}, "notes_on_the_results": {"doubts": ["For Ti in place of Ni, with one Ni vacancy, at the boundary: in this narrow cell it can travel through its periodic image, by a closed row of displaced atoms or by leaving a part of itself behind, which is no lone defect's route. Such forms, and the hops whose proposed paths do so, were set aside. ", "For Ti in place of Ni, with one Ni vacancy, at the boundary: its route along [1-45] passes a form with an atom on another element's site, and such routes weren't sought systematically.", "For Ti in place of Ni, with one Ni vacancy, at the boundary: the final single point at its highest point along [-111] is magnetic, which lowers it by 0.05 eV in r²SCAN, and it wasn't relaxed in that state."]}, "run_times": ["search for forms and paths on the learned potential PET-MAD, 2 runs (203 atoms): 2,479 to 10,205 s each on 16 vCPUs (AMD EPYC, Intel Xeon).", "r²SCAN relaxations of forms, paths and saddles in the DFT code, 17 runs (203 atoms): 13 to 227 s each on one H100.", "force constants on the learned potential PET-MAD, from which DFT's optimiser starts, 14 runs (203 atoms): 71 to 421 s each on 8 vCPUs (AMD EPYC, Intel Xeon).", "search for forms and paths on the learned potential PET-MAD, 15 runs (127 to 203 atoms): 3 to 673 s each on 8 vCPUs (AMD EPYC, Intel Xeon).", "r²SCAN single point, with a search for lower electronic states, in the DFT code, 15 runs (127 to 203 atoms): 38 to 94 s each on one H100.", "PBEsol stresses of the perfect crystal, for its lattice, in the DFT code (2 atoms): 5 s on 16 vCPUs (AMD EPYC).", "PBEsol single point, with a search for lower electronic states, in the DFT code, 8 runs (127 to 203 atoms): 20 to 32 s each on one H100.", "RPBE stresses of the perfect crystal, for its lattice, in the DFT code (2 atoms): 7 s on 16 vCPUs (AMD EPYC).", "RPBE single point, with a search for lower electronic states, in the DFT code, 9 runs (127 to 203 atoms): 18 to 39 s each on one H100.", "r²SCAN single point, with a search for lower electronic states, in the DFT code, 2 runs (128 to 204 atoms): 32 to 51 s each on one H200.", "PBEsol single point, with a search for lower electronic states, in the DFT code, 2 runs (128 to 204 atoms): 22 to 24 s each on one H200.", "RPBE single point, with a search for lower electronic states, in the DFT code (204 atoms): 22 s on one H200.", "r²SCAN relaxations of forms, paths and saddles in the DFT code, 4 runs (127 atoms): 336 to 1,041 s each on 8 vCPUs (AMD EPYC 9755)."]}